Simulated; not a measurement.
{"material": "amorphous Al₀.₆B₀.₄O₁.₅ on Si", "family": "amorphous insulators on silicon, germanium and other cubic channels", "design": {"channel": "Si", "host": "Al", "guest": "B", "share": 0.4, "nitrogen": 0}, "what": "one periodic stack of amorphous Al₀.₆B₀.₄O₁.₅ and Si(001), with two interfaces", "formula": "Al34B22O100Si88", "method": "A stack is periodic, with two abrupt interfaces on Si(001), and has no native oxide, interlayer, hydrogen or fixed charge. The insulator has just enough extra anions to take the electrons of the faces' cut bonds. The insulator was melted and quenched between the faces by the learned potential PET-MAD, with every mass set to 25 u, under restraints that keep the channel whole, its back bonds free of anions, the anions apart and the film unpolarised. Then r²SCAN relaxed it for up to about eight steps at one k-point, with the channel's inner planes held, and lined up the two sides by the potentials at their atoms. The insulator's edges are medians over 6 cells of the glass alone, which PET-MAD quenched and r²SCAN relaxed. They are from PBE0 with 1/ε∞ of exact exchange, in one snapshot of PET-MAD's zero-point and 300 K vibrations. The channel's edges are HSE06's at r²SCAN's lattice, with the valence edge raised as spin–orbit coupling raises r²SCAN's. The code is our DFT code, but for the channel's lattice and spin–orbit shift and the glass's ε∞, which are VASP's.", "check_against_measurements": {"summary": "This method failed its check, against internal photoemission from one group on 12 channels and photoemission from seven groups on silicon. Between channels, a change in the insulator's conduction edge over the channel's valence edge was 0.68 eV off (root mean square), where 0.5 was allowed and predicting no change gives 0.70. A change of insulator was 0.69 eV off for electrons, against 0.64, and 0.87 for holes, against 0.92. Without silica, both were about twice as far off as predicting no change. Against internal photoemission, the conduction edges of insulators other than silica lay 0.5 eV too low on silicon, on average, and 0.5 eV too high on germanium. Barriers for holes were 0.7 eV too high on average, and Al₂O₃'s and HfO₂'s on silicon 0.9 to 2.3 eV too high. Nine of the alloy channels weren't compared, SiGe among them. The channel's gap, which the barrier for electrons subtracts, is unchecked, as are the density, the permittivity and the bonds.", "properties": {}}, "caveats": ["The potential feels no long-range field, and it sets where the ions near the interface end up, and so the interface's dipole. Melting eight pairs again in r²SCAN moved their mean barriers by up to 0.7 eV, and the standard errors leave that out.", "A stack has a gap if r²SCAN gives it over 0.3 eV at its one k-point. The others are averaged in, and the mean is unsound if they are the majority.", "By our own rule, a cell is partly crystallised if its cations' strongest Bragg peak is over half a perfect crystal's. Glassy ones have 0.15 to 0.4 of it, and some lie between.", "The hybrid's gaps of these glasses can miss those of real films by about 2 eV either way. Silica's is 9.9 eV against a measured 8.9 (Afanas'ev and Stesmans, 2000)."], "why_null": "On silicon, melts by this potential put the conduction edges of Al₂O₃, AlN and ZrO₂ 0.9 to 1.7 eV below those from internal photoemission, so such melts' barriers are left null where the cations are mostly Al or mostly Zr.", "against_photoemission": "This very pair wasn't compared. In the check's Al₂O₃ on Si, the insulator's conduction edge over the channel's valence edge is 1.37 eV below the median of 4 series of measurements (whose values span 0.6 eV), and the barrier for holes is 1.87 eV above the median of 6 series of measurements (whose values span 1.0 eV). This design may miss by another amount.", "this_stack": {"electron_barrier_ev": null, "hole_barrier_ev": null, "r2scan_gap_at_one_k_point_ev": 0.16}, "mean_of_all_stacks": {"electron_barrier_ev": null, "hole_barrier_ev": null, "percent_with_a_gap": 90.0}, "partly_crystallised": false, "strongest_bragg_peak_of_the_cations": 0.202, "mean_atom_of_the_channel_faces": {"bonds_to_insulator_anions": 2.0, "bonds_to_insulator_cations": 0.0, "bonds_along_the_face": 0.0, "share_with_under_four_bonds": 0.0}, "largest_force_left_ev_angstrom": 0.076, "quench_ps": 14.4, "structure_from_learned_potential": {"lattice_angstrom": [[10.88, 0.0, 0.0], [0.0, 10.88, 0.0], [0.0, 0.0, 32.267]], "sites_fractional": [["Si", 0.9753, 0.9757, 0.4213], ["Si", 0.2773, 0.2678, 0.4232], ["Si", 0.0204, 0.5198, 0.4234], ["Si", 0.2259, 0.7252, 0.4228], ["Si", 0.5133, 0.0068, 0.4239], ["Si", 0.724, 0.2075, 0.4254], ["Si", 0.4714, 0.4859, 0.4262], ["Si", 0.7808, 0.7568, 0.4238], ["Si", 0.1265, 0.3721, 0.3823], ["Si", 0.3791, 0.1228, 0.3805], ["Si", 0.1235, 0.8718, 0.3806], ["Si", 0.3689, 0.6195, 0.38], ["Si", 0.6229, 0.3713, 0.386], ["Si", 0.868, 0.1178, 0.3794], ["Si", 0.6252, 0.8629, 0.3833], ["Si", 0.8816, 0.6217, 0.3783], ["Si", 0.9977, 0.2484, 0.3394], ["Si", 0.2496, 0.9994, 0.3388], ["Si", 0.0008, 0.7503, 0.3365], ["Si", 0.2463, 0.496, 0.3373], ["Si", 0.5023, 0.2518, 0.3387], ["Si", 0.7443, 0.9921, 0.3378], ["Si", 0.4973, 0.7466, 0.339], ["Si", 0.7474, 0.495, 0.3399], ["Si", 0.125, 0.125, 0.295], ["Si", 0.375, 0.375, 0.295], ["Si", 0.125, 0.625, 0.295], ["Si", 0.375, 0.875, 0.295], ["Si", 0.625, 0.125, 0.295], ["Si", 0.875, 0.375, 0.295], ["Si", 0.625, 0.625, 0.295], ["Si", 0.875, 0.875, 0.295], ["Si", 0.0, 0.0, 0.2529], ["Si", 0.25, 0.25, 0.2529], ["Si", 0.0, 0.5, 0.2529], ["Si", 0.25, 0.75, 0.2529], ["Si", 0.5, 0.0, 0.2529], ["Si", 0.75, 0.25, 0.2529], ["Si", 0.5, 0.5, 0.2529], ["Si", 0.75, 0.75, 0.2529], ["Si", 0.125, 0.375, 0.2107], ["Si", 0.375, 0.125, 0.2107], ["Si", 0.125, 0.875, 0.2107], ["Si", 0.375, 0.625, 0.2107], ["Si", 0.625, 0.375, 0.2107], ["Si", 0.875, 0.125, 0.2107], ["Si", 0.625, 0.875, 0.2107], ["Si", 0.875, 0.625, 0.2107], ["Si", 0.0, 0.25, 0.1686], ["Si", 0.25, 0.0, 0.1686], ["Si", 0.0, 0.75, 0.1686], ["Si", 0.25, 0.5, 0.1686], ["Si", 0.5, 0.25, 0.1686], ["Si", 0.75, 0.0, 0.1686], ["Si", 0.5, 0.75, 0.1686], ["Si", 0.75, 0.5, 0.1686], ["Si", 0.125, 0.125, 0.1264], ["Si", 0.375, 0.375, 0.1264], ["Si", 0.125, 0.625, 0.1264], ["Si", 0.375, 0.875, 0.1264], ["Si", 0.625, 0.125, 0.1264], ["Si", 0.875, 0.375, 0.1264], ["Si", 0.625, 0.625, 0.1264], ["Si", 0.875, 0.875, 0.1264], ["Si", 0.9952, 0.0015, 0.0841], ["Si", 0.2465, 0.2554, 0.0848], ["Si", 0.9991, 0.501, 0.0831], ["Si", 0.25, 0.7555, 0.0849], ["Si", 0.4969, 0.0004, 0.0836], ["Si", 0.7507, 0.2523, 0.0849], ["Si", 0.4979, 0.5038, 0.0849], ["Si", 0.7549, 0.7493, 0.0841], ["Si", 0.1305, 0.3833, 0.0407], ["Si", 0.368, 0.131, 0.0431], ["Si", 0.1247, 0.8801, 0.0429], ["Si", 0.3805, 0.6367, 0.0436], ["Si", 0.6289, 0.3832, 0.0445], ["Si", 0.8714, 0.1274, 0.0417], ["Si", 0.6333, 0.878, 0.0437], ["Si", 0.8775, 0.6267, 0.0395], ["Si", 0.0103, 0.2437, 0.0025], ["Si", 0.2168, 0.0345, 0.002], ["Si", 0.0304, 0.7313, 0.001], ["Si", 0.2445, 0.5316, 0.0008], ["Si", 0.5165, 0.2413, 0.0064], ["Si", 0.7208, 0.0263, 0.9991], ["Si", 0.5302, 0.7393, 0.0022], ["Si", 0.729, 0.5222, 0.9988], ["B", 0.6341, 0.6991, 0.5827], ["O", 0.9864, 0.7911, 0.9566], ["O", 0.3197, 0.5011, 0.9596], ["O", 0.5974, 0.0368, 0.7796], ["O", 0.4706, 0.4488, 0.7097], ["O", 0.8215, 0.1979, 0.8023], ["B", 0.9174, 0.8917, 0.8497], ["O", 0.6215, 0.844, 0.7251], ["O", 0.081, 0.2991, 0.5882], ["Al", 0.7659, 0.5277, 0.6409], ["O", 0.2283, 0.1967, 0.4645], ["O", 0.2981, 0.5185, 0.8767], ["O", 0.1564, 0.9368, 0.6709], ["O", 0.9449, 0.2983, 0.9618], ["O", 0.111, 0.1363, 0.9914], ["B", 0.3535, 0.2338, 0.6346], ["Al", 0.5177, 0.207, 0.8467], ["B", 0.1611, 0.3501, 0.5619], ["O", 0.8392, 0.1687, 0.6076], ["O", 0.6847, 0.6367, 0.6147], ["B", 0.0273, 0.3595, 0.7112], ["B", 0.5074, 0.7856, 0.9196], ["O", 0.9793, 0.013, 0.8361], ["B", 0.5876, 0.1176, 0.7456], ["O", 0.7716, 0.469, 0.9524], ["O", 0.7418, 0.0024, 0.9501], ["O", 0.7023, 0.4889, 0.7962], ["O", 0.8068, 0.9575, 0.7694], ["B", 0.7513, 0.082, 0.6], ["Al", 0.0926, 0.9913, 0.7966], ["Al", 0.7902, 0.3516, 0.8263], ["O", 0.5644, 0.8004, 0.5894], ["O", 0.5016, 0.5634, 0.4669], ["Al", 0.9925, 0.0593, 0.8911], ["B", 0.334, 0.6432, 0.6552], ["O", 0.2624, 0.6601, 0.8175], ["Al", 0.7413, 0.0473, 0.8138], ["Al", 0.576, 0.5361, 0.5143], ["O", 0.9732, 0.3678, 0.8102], ["O", 0.664, 0.4454, 0.6736], ["O", 0.3441, 0.892, 0.5261], ["O", 0.4538, 0.6815, 0.9053], ["O", 0.4196, 0.7776, 0.7538], ["O", 0.8449, 0.6953, 0.7489], ["O", 0.9592, 0.8921, 0.8943], ["O", 0.6522, 0.6677, 0.5412], ["Al", 0.5098, 0.7315, 0.7113], ["O", 0.1416, 0.084, 0.903], ["O", 0.6408, 0.101, 0.8563], ["O", 0.1238, 0.6232, 0.4388], ["B", 0.5872, 0.4354, 0.8077], ["O", 0.0615, 0.6266, 0.6242], ["O", 0.3101, 0.8765, 0.5988], ["O", 0.7641, 0.9869, 0.573], ["O", 0.0183, 0.7161, 0.705], ["B", 0.3561, 0.875, 0.4837], ["B", 0.5831, 0.4898, 0.7002], ["O", 0.6688, 0.249, 0.9258], ["O", 0.9762, 0.2678, 0.7285], ["B", 0.0781, 0.4308, 0.8243], ["O", 0.2233, 0.2984, 0.5293], ["Al", 0.8327, 0.3839, 0.4879], ["B", 0.8754, 0.4767, 0.5624], ["O", 0.802, 0.3992, 0.8781], ["O", 0.7317, 0.6502, 0.8795], ["O", 0.6174, 0.1067, 0.4398], ["Al", 0.5527, 0.8689, 0.7776], ["Al", 0.9701, 0.2288, 0.7817], ["O", 0.2802, 0.1401, 0.6244], ["O", 0.8893, 0.5884, 0.5477], ["Al", 0.7458, 0.949, 0.7168], ["O", 0.072, 0.4556, 0.6969], ["Al", 0.7103, 0.0965, 0.9077], ["Al", 0.7048, 0.5156, 0.9037], ["O", 0.6251, 0.628, 0.9871], ["O", 0.1128, 0.153, 0.7903], ["O", 0.9362, 0.0413, 0.5333], ["B", 0.8527, 0.952, 0.5449], ["Al", 0.1652, 0.6227, 0.5853], ["Al", 0.9235, 0.2826, 0.5866], ["O", 0.5809, 0.8549, 0.8948], ["O", 0.8746, 0.9132, 0.69], ["O", 0.6087, 0.605, 0.7241], ["O", 0.4654, 0.2571, 0.8928], ["O", 0.8978, 0.3669, 0.5399], ["Al", 0.1004, 0.6034, 0.6738], ["Al", 0.3255, 0.7951, 0.7976], ["B", 0.1971, 0.1982, 0.5052], ["Al", 0.4269, 0.2982, 0.7156], ["O", 0.8609, 0.8367, 0.5317], ["O", 0.7842, 0.9179, 0.8501], ["Al", 0.0308, 0.8876, 0.6967], ["B", 0.2457, 0.0243, 0.9168], ["O", 0.2546, 0.6295, 0.6861], ["Al", 0.801, 0.696, 0.5193], ["Al", 0.7006, 0.6347, 0.7691], ["O", 0.4822, 0.3041, 0.9632], ["Al", 0.3257, 0.5056, 0.8233], ["O", 0.9525, 0.7961, 0.8237], ["O", 0.2848, 0.7906, 0.4639], ["O", 0.4416, 0.7157, 0.6626], ["O", 0.8538, 0.5908, 0.6825], ["O", 0.0289, 0.024, 0.4651], ["Al", 0.4104, 0.5325, 0.9172], ["B", 0.0237, 0.7992, 0.9167], ["Al", 0.9102, 0.8306, 0.7735], ["O", 0.2013, 0.3891, 0.8121], ["B", 0.0308, 0.051, 0.5061], ["O", 0.2895, 0.2781, 0.7405], ["Al", 0.3516, 0.0036, 0.839], ["O", 0.4784, 0.4945, 0.5534], ["B", 0.2801, 0.8346, 0.5566], ["O", 0.8667, 0.1558, 0.8987], ["O", 0.8557, 0.4391, 0.6046], ["O", 0.2021, 0.4734, 0.5669], ["Al", 0.826, 0.3106, 0.9262], ["O", 0.4411, 0.2105, 0.6689], ["O", 0.2306, 0.9259, 0.8106], ["O", 0.0426, 0.9089, 0.7533], ["O", 0.3379, 0.9955, 0.8907], ["O", 0.7599, 0.6907, 0.4673], ["O", 0.639, 0.076, 0.7079], ["O", 0.1161, 0.7372, 0.8987], ["O", 0.0639, 0.5292, 0.8474], ["O", 0.3727, 0.1587, 0.8203], ["B", 0.5399, 0.3087, 0.9236], ["Al", 0.2709, 0.9889, 0.6391], ["B", 0.8994, 0.6675, 0.7092], ["O", 0.5543, 0.4502, 0.9115], ["O", 0.4359, 0.962, 0.6573], ["O", 0.9506, 0.4606, 0.462], ["O", 0.491, 0.8162, 0.9612], ["O", 0.6155, 0.3234, 0.8246], ["Al", 0.1753, 0.628, 0.8671], ["O", 0.8042, 0.2432, 0.4651], ["O", 0.4747, 0.4853, 0.8058], ["O", 0.3192, 0.6063, 0.615], ["Al", 0.2551, 0.2399, 0.7896], ["O", 0.3566, 0.3468, 0.6196], ["O", 0.5344, 0.2254, 0.7488], ["Al", 0.3627, 0.4664, 0.5849], ["O", 0.8732, 0.8725, 0.4328], ["O", 0.6436, 0.0841, 0.622], ["Al", 0.4543, 0.8369, 0.6221], ["O", 0.1323, 0.6273, 0.9896], ["O", 0.3746, 0.3737, 0.4378], ["O", 0.2004, 0.7425, 0.5529], ["O", 0.2593, 0.9845, 0.957], ["Al", 0.5429, 0.0854, 0.6605], ["O", 0.611, 0.127, 0.0011], ["O", 0.1345, 0.1035, 0.5229], ["O", 0.7016, 0.4518, 0.5028], ["O", 0.4487, 0.8874, 0.82], ["O", 0.4413, 0.9471, 0.4638], ["Al", 0.6798, 0.7856, 0.8599], ["O", 0.649, 0.7535, 0.8032]]}, "structure_after_r2scan": {"lattice_angstrom": [[10.88, 0.0, 0.0], [0.0, 10.88, 0.0], [0.0, 0.0, 32.267]], "sites_fractional": [["Si", 0.9725, 0.9773, 0.4164], ["Si", 0.2741, 0.2704, 0.4216], ["Si", 0.0226, 0.525, 0.4202], ["Si", 0.2266, 0.7299, 0.4202], ["Si", 0.5129, 0.0123, 0.4214], ["Si", 0.7235, 0.2118, 0.4218], ["Si", 0.4723, 0.4838, 0.4247], ["Si", 0.7803, 0.7602, 0.4213], ["Si", 0.1261, 0.3741, 0.3811], ["Si", 0.3762, 0.1253, 0.3798], ["Si", 0.1241, 0.8744, 0.3787], ["Si", 0.371, 0.6215, 0.38], ["Si", 0.6224, 0.3736, 0.3845], ["Si", 0.8663, 0.1207, 0.3768], ["Si", 0.6234, 0.8649, 0.3828], ["Si", 0.8806, 0.6244, 0.377], ["Si", 0.9986, 0.2497, 0.3381], ["Si", 0.2504, 0.0007, 0.3376], ["Si", 0.0013, 0.751, 0.3354], ["Si", 0.2481, 0.4976, 0.3369], ["Si", 0.5018, 0.2524, 0.338], ["Si", 0.7432, 0.9918, 0.3368], ["Si", 0.4977, 0.7474, 0.3383], ["Si", 0.7476, 0.496, 0.3388], ["Si", 0.125, 0.125, 0.295], ["Si", 0.375, 0.375, 0.295], ["Si", 0.125, 0.625, 0.295], ["Si", 0.375, 0.875, 0.295], ["Si", 0.625, 0.125, 0.295], ["Si", 0.875, 0.375, 0.295], ["Si", 0.625, 0.625, 0.295], ["Si", 0.875, 0.875, 0.295], ["Si", 0.0, 0.0, 0.2529], ["Si", 0.25, 0.25, 0.2529], ["Si", 0.0, 0.5, 0.2529], ["Si", 0.25, 0.75, 0.2529], ["Si", 0.5, 0.0, 0.2529], ["Si", 0.75, 0.25, 0.2529], ["Si", 0.5, 0.5, 0.2529], ["Si", 0.75, 0.75, 0.2529], ["Si", 0.125, 0.375, 0.2107], ["Si", 0.375, 0.125, 0.2107], ["Si", 0.125, 0.875, 0.2107], ["Si", 0.375, 0.625, 0.2107], ["Si", 0.625, 0.375, 0.2107], ["Si", 0.875, 0.125, 0.2107], ["Si", 0.625, 0.875, 0.2107], ["Si", 0.875, 0.625, 0.2107], ["Si", 0.0, 0.25, 0.1686], ["Si", 0.25, 0.0, 0.1686], ["Si", 0.0, 0.75, 0.1686], ["Si", 0.25, 0.5, 0.1686], ["Si", 0.5, 0.25, 0.1686], ["Si", 0.75, 0.0, 0.1686], ["Si", 0.5, 0.75, 0.1686], ["Si", 0.75, 0.5, 0.1686], ["Si", 0.125, 0.125, 0.1264], ["Si", 0.375, 0.375, 0.1264], ["Si", 0.125, 0.625, 0.1264], ["Si", 0.375, 0.875, 0.1264], ["Si", 0.625, 0.125, 0.1264], ["Si", 0.875, 0.375, 0.1264], ["Si", 0.625, 0.625, 0.1264], ["Si", 0.875, 0.875, 0.1264], ["Si", 0.9961, 0.9999, 0.0838], ["Si", 0.2474, 0.2535, 0.0843], ["Si", 0.0002, 0.4988, 0.0828], ["Si", 0.2517, 0.7536, 0.0845], ["Si", 0.4979, 0.9988, 0.0833], ["Si", 0.7518, 0.2505, 0.0844], ["Si", 0.4994, 0.5018, 0.0846], ["Si", 0.7549, 0.7481, 0.0837], ["Si", 0.1292, 0.3789, 0.0396], ["Si", 0.3678, 0.1273, 0.0421], ["Si", 0.1246, 0.8767, 0.042], ["Si", 0.3803, 0.6325, 0.0427], ["Si", 0.6275, 0.3782, 0.0433], ["Si", 0.8711, 0.1242, 0.0407], ["Si", 0.6315, 0.8739, 0.0423], ["Si", 0.8766, 0.6235, 0.0386], ["Si", 0.0116, 0.2372, 0.0011], ["Si", 0.2165, 0.0302, 0.0012], ["Si", 0.0313, 0.7259, 0.0005], ["Si", 0.2431, 0.5271, 0.0007], ["Si", 0.5165, 0.2354, 0.0049], ["Si", 0.7211, 0.0219, 0.9984], ["Si", 0.5302, 0.7323, 0.001], ["Si", 0.7278, 0.5175, 0.9981], ["B", 0.6399, 0.7074, 0.5807], ["O", 0.9876, 0.7841, 0.955], ["O", 0.3165, 0.4945, 0.9588], ["O", 0.5988, 0.0296, 0.7776], ["O", 0.474, 0.4424, 0.7072], ["O", 0.8236, 0.1878, 0.8004], ["B", 0.9186, 0.8799, 0.848], ["O", 0.6208, 0.8391, 0.7226], ["O", 0.0851, 0.3133, 0.5897], ["Al", 0.7686, 0.5325, 0.6363], ["O", 0.2186, 0.2046, 0.4637], ["O", 0.2997, 0.5034, 0.8761], ["O", 0.1589, 0.9337, 0.6694], ["O", 0.9476, 0.2882, 0.959], ["O", 0.1115, 0.1306, 0.9876], ["B", 0.3548, 0.2371, 0.6333], ["Al", 0.5216, 0.1959, 0.8455], ["B", 0.1645, 0.3569, 0.5616], ["O", 0.852, 0.1677, 0.6029], ["O", 0.6974, 0.6545, 0.6135], ["B", 0.0302, 0.3487, 0.7095], ["B", 0.5045, 0.775, 0.9177], ["O", 0.9779, 0.0041, 0.8344], ["B", 0.5917, 0.1107, 0.7438], ["O", 0.7715, 0.4616, 0.9512], ["O", 0.7462, 0.9941, 0.949], ["O", 0.7036, 0.4766, 0.7928], ["O", 0.8068, 0.9491, 0.7672], ["B", 0.7621, 0.081, 0.5987], ["Al", 0.095, 0.9779, 0.7968], ["Al", 0.7935, 0.3391, 0.8263], ["O", 0.5596, 0.8011, 0.5868], ["O", 0.5087, 0.5546, 0.4665], ["Al", 0.9909, 0.0485, 0.891], ["B", 0.3347, 0.6413, 0.653], ["O", 0.2702, 0.6475, 0.817], ["Al", 0.7455, 0.0376, 0.8131], ["Al", 0.5839, 0.5383, 0.5137], ["O", 0.9785, 0.3543, 0.8095], ["O", 0.6592, 0.4515, 0.6666], ["O", 0.3361, 0.9041, 0.5236], ["O", 0.4485, 0.6724, 0.9024], ["O", 0.421, 0.7696, 0.7524], ["O", 0.8469, 0.6856, 0.7467], ["O", 0.9593, 0.8802, 0.8919], ["O", 0.659, 0.6731, 0.5399], ["Al", 0.5107, 0.7259, 0.7099], ["O", 0.1424, 0.0668, 0.9], ["O", 0.6431, 0.0889, 0.855], ["O", 0.1247, 0.6283, 0.4363], ["B", 0.59, 0.422, 0.8054], ["O", 0.0652, 0.6244, 0.622], ["O", 0.3076, 0.8822, 0.5965], ["O", 0.7726, 0.9793, 0.5745], ["O", 0.0224, 0.7062, 0.7032], ["B", 0.3533, 0.8844, 0.4808], ["B", 0.5838, 0.4874, 0.6963], ["O", 0.6685, 0.2426, 0.9232], ["O", 0.9791, 0.2598, 0.7282], ["B", 0.0829, 0.4197, 0.8228], ["O", 0.2245, 0.2995, 0.5298], ["Al", 0.8391, 0.3879, 0.485], ["B", 0.8792, 0.479, 0.5574], ["O", 0.8039, 0.3912, 0.8769], ["O", 0.7298, 0.636, 0.8749], ["O", 0.6172, 0.112, 0.437], ["Al", 0.5552, 0.8616, 0.7757], ["Al", 0.9741, 0.2153, 0.7814], ["O", 0.2788, 0.1442, 0.6241], ["O", 0.9025, 0.5921, 0.5451], ["Al", 0.7473, 0.9408, 0.7147], ["O", 0.0732, 0.4425, 0.6931], ["Al", 0.7113, 0.0894, 0.9076], ["Al", 0.7043, 0.5072, 0.9029], ["O", 0.6244, 0.6215, 0.9834], ["O", 0.1174, 0.1397, 0.7884], ["O", 0.8937, 0.0492, 0.5192], ["B", 0.846, 0.9513, 0.5407], ["Al", 0.1645, 0.6266, 0.5819], ["Al", 0.9299, 0.2873, 0.5828], ["O", 0.5795, 0.843, 0.8925], ["O", 0.8778, 0.9014, 0.6892], ["O", 0.6113, 0.5996, 0.7216], ["O", 0.4657, 0.2504, 0.8901], ["O", 0.9123, 0.3698, 0.536], ["Al", 0.1014, 0.5928, 0.6712], ["Al", 0.3307, 0.7834, 0.7975], ["B", 0.175, 0.2159, 0.5025], ["Al", 0.4301, 0.2924, 0.7143], ["O", 0.8678, 0.835, 0.5308], ["O", 0.7847, 0.9036, 0.8471], ["Al", 0.0351, 0.8795, 0.6956], ["B", 0.2479, 0.0137, 0.9159], ["O", 0.2563, 0.6171, 0.6834], ["Al", 0.8083, 0.6951, 0.5164], ["Al", 0.7023, 0.6241, 0.7675], ["O", 0.4804, 0.2957, 0.9608], ["Al", 0.3305, 0.4927, 0.8234], ["O", 0.957, 0.7879, 0.8208], ["O", 0.285, 0.7974, 0.4615], ["O", 0.4393, 0.7172, 0.6614], ["O", 0.8585, 0.5821, 0.6799], ["O", 0.0288, 0.0342, 0.4593], ["Al", 0.4099, 0.5236, 0.9175], ["B", 0.0253, 0.7889, 0.9155], ["Al", 0.9107, 0.8233, 0.7712], ["O", 0.2051, 0.3773, 0.8102], ["B", 0.9971, 0.0741, 0.4972], ["O", 0.2933, 0.2668, 0.7389], ["Al", 0.3547, 0.9928, 0.8382], ["O", 0.4892, 0.4967, 0.5541], ["B", 0.2764, 0.8425, 0.5538], ["O", 0.8658, 0.1468, 0.8958], ["O", 0.8513, 0.4402, 0.5994], ["O", 0.2096, 0.4795, 0.5644], ["Al", 0.8255, 0.3052, 0.9259], ["O", 0.4461, 0.2106, 0.6663], ["O", 0.2342, 0.9134, 0.8095], ["O", 0.0441, 0.9019, 0.7518], ["O", 0.3419, 0.9874, 0.8897], ["O", 0.7607, 0.6937, 0.4652], ["O", 0.6424, 0.0695, 0.7059], ["O", 0.1168, 0.7274, 0.8966], ["O", 0.0694, 0.52, 0.8447], ["O", 0.3772, 0.1467, 0.8179], ["B", 0.5389, 0.3012, 0.922], ["Al", 0.2717, 0.9917, 0.6378], ["B", 0.9027, 0.6585, 0.7072], ["O", 0.5536, 0.4428, 0.9096], ["O", 0.4382, 0.9646, 0.6541], ["O", 0.9533, 0.4673, 0.4594], ["O", 0.4895, 0.8055, 0.9589], ["O", 0.6199, 0.3111, 0.8226], ["Al", 0.1799, 0.6157, 0.8672], ["O", 0.8027, 0.2514, 0.4616], ["O", 0.4761, 0.4686, 0.803], ["O", 0.3227, 0.6131, 0.612], ["Al", 0.2588, 0.2278, 0.7882], ["O", 0.3582, 0.3502, 0.6182], ["O", 0.5398, 0.2194, 0.7462], ["Al", 0.3681, 0.4707, 0.5834], ["O", 0.8729, 0.8753, 0.431], ["O", 0.6568, 0.0903, 0.6219], ["Al", 0.4502, 0.8364, 0.6199], ["O", 0.1329, 0.6233, 0.987], ["O", 0.3733, 0.374, 0.4367], ["O", 0.1986, 0.7488, 0.5506], ["O", 0.2615, 0.9782, 0.956], ["Al", 0.5486, 0.0854, 0.6579], ["O", 0.61, 0.1219, 0.9957], ["O", 0.0777, 0.1506, 0.518], ["O", 0.7175, 0.4605, 0.5069], ["O", 0.4526, 0.8786, 0.8182], ["O", 0.4399, 0.9562, 0.4623], ["Al", 0.6788, 0.7743, 0.8582], ["O", 0.6502, 0.7443, 0.8002]]}, "definitions": "The barrier for holes is the channel's valence edge less the insulator's, and that for electrons is the insulator's conduction edge less the channel's. By our own rule, the glass's valence edge passes over one filled level for every 20 anions, which in oxides usually puts it 0.2 to 0.7 eV under the highest, and with nitrogen can put it further. Its conduction edge passes over up to as many empty levels that are spread over fewer than ten atoms.", "run_times": ["r²SCAN and HSE06 on the channel's crystal in our DFT code (8 atoms): 26 s on 16 vCPUs (Intel Xeon).", "melt, quench and vibrations of the glass with PET-MAD, 6 runs (125 atoms): 1,230 to 2,895 s each on 4 vCPUs (AMD EPYC, Intel Xeon).", "r²SCAN relaxation of the glass in our DFT code, 6 runs (125 atoms): 151 to 278 s each on 16 vCPUs (AMD EPYC).", "levels of the glass in our DFT code, once with HSE06 and twice with dielectric-dependent PBE0, 6 runs (125 atoms): 172 to 465 s each on 16 vCPUs (AMD EPYC, Intel Xeon).", "melt and quench of the insulator on the channel with PET-MAD, 10 runs (244 atoms): 619 to 1,450 s each on 16 vCPUs (AMD EPYC, Intel Xeon).", "r²SCAN relaxation of the stack in our DFT code, 10 runs (244 atoms): 80 to 220 s each on 16 vCPUs (AMD EPYC, Intel Xeon)."]}